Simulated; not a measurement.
{"formula": "NiGaRhO4", "space_group": "P4_122", "property": "Bader charges", "method": {"name": "r²SCAN+U (U = 2.4 eV on Ni), with Bader's analysis of the density", "program": "our DFT code", "known_error": "In our tests on over 100 crystals, our DFT code's and VASP's mean charges of an element differed by 0.01 e in the median, and by about 0.3 e at most, in perchlorates, where our DFT code's match a calculation with all the electrons."}, "notes": ["Sites are numbered by element in the order of the structure's list, and are given only where an element's atoms differ by 0.05 e or more.", "A Bader charge is not an oxidation state: in a salt it's usually smaller, and in an alloy it also counts how the atoms share the space.", "Our own script averages the atoms' charges, and gives any maximum of the density on a bond between two like atoms of a non-metal or metalloid to those atoms.", "The remaining notes are on the crystal's structure and ground state.", "In our tests on oxides of divalent Mn or Ni, the gap in r²SCAN with a U was mostly too narrow, by up to 1.8 eV.", "r²SCAN+U can choose the wrong magnetic order, or give one to a crystal that really has none."], "structure": {"cell": {"a": 5.918, "c": 8.356}, "sites": [["Ni", "4a", 0, 0.2412, 0], ["Ga", "4c", 0.2519, 0.2519, 0.375], ["Rh", "4b", 0.5, 0.2446, 0], ["O", "8d", 0.0051, 0.2526, 0.7533], ["O", "8d", 0.2512, 0.4876, 0.9945]], "relaxed_in": "r²SCAN+U (U = 2.4 eV on Ni)", "starting_structure": "a calculated one from the Open Quantum Materials Database"}, "values": {"mean_charges_e": {"Ni": 1.34, "Ga": 1.91, "Rh": 1.38, "O": -1.16}, "charges_of_unlike_sites_e": {"O1": -1.19, "O2": -1.13}, "mean_basin_volumes_Å3": {"Ni": 8.3, "Ga": 9.1, "Rh": 11.3, "O": 11.1}}, "ground_state": {"method": "r²SCAN+U", "program": "our DFT code", "energy_above_hull_meV_per_atom": 0, "magnetic_order": "antiferromagnetic"}, "run_times": {"this_property": ["Our DFT code, r²SCAN+U single point with Bader charges (56 atoms, 96 k-points, spin-polarised): 2.4 min on 16 vCPUs (AMD EPYC)."]}}